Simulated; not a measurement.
{"material": "amorphous SiO₂/largely crystalline HfO₂ with an oxide layer of Mg, at 10.9×10¹⁴ cations/cm²", "family": "thinner and thicker dipole layers between amorphous silica and largely crystalline hafnia", "design": {"dopant": "Mg", "codopant": null, "share": 50, "cations": 12}, "added_cations_1e14_per_cm2": {"Mg": 10.88}, "method": "Learned potentials made this structure. NEP89 quenched the two films, and PET-MAD relaxed them, and then, with every mass set to 25 u, melted the middle of the stack at 5000 K, held it at 3200 K for 4.5 ps, cooled it to 1400 K in 9 ps and then to 100 K, and relaxed it. r²SCAN at 500 eV (PAW, Γ point, dipole correction) then relaxed it for up to 12 steps, towards 0.12 eV/Å. Atoms tagged 0 stayed where the potentials put them, and those tagged 2 moved as one body. The undoped stacks' and crystalline oxides' values were calculated beforehand in the DFT code, with the same PAW files. A threshold shift is the vacuum step of a blank, which is the same stack with a layer of HfO₂, less this stack's. The blank's layer has as many cations as this one. What HSE06 adds to the blank is taken from a blank with eight. No cell was tested for whether bonds still join the silica to the hafnia.", "check_against_measurements": "At this dose the method failed its check. With La, Al and Y, mean shifts from the blank were 0.37 V off, where predicting no shift gives 0.29, though the three came out in the measured order. From the stack with no layer, which wasn't the check's zero, they were 0.20 V off. The measured values were interpolated or scaled from other doses, and the other elements and quantities are unchecked at this one. Measured with Mg alone, in other stacks: −0.2 V (Ritzenthaler et al., ICICDT 2015) and −0.5 V (Sato et al., VLSI Symposium 2008), both at unknown doses.", "limits": "There is no silicon channel, gate metal or fixed charge, and the layer was put at the interface by hand. The potentials have no explicit long-range electrostatics. PET-MAD's energies favour large dipoles more than r²SCAN's do, so it probably exaggerates differences between layers. The slab's free faces can set its gap. The melt's height is fixed by an assumed volume for each oxide, which the added thickness mostly repeats.", "note": "This is one small glass. Its step scatters from glass to glass by 0.6 to 1.2 V, depending on the layer, so only the mean of many is a prediction. A state's shares are as the DFT code divides it among the atoms, and another division would give other shares.", "zero_of_the_shifts": "The blank only adds HfO₂ to HfO₂, which should shift nothing, yet its vacuum step lies 0.41 ± 0.05 V from that of the stack with no layer, for an unknown cause. So the zero of these shifts is unsure by about that much, and those from the blank were mostly more negative than the measured ones.", "threshold_shift_of_all_cells_V": {"mean": -0.498, "standard_error": 0.091, "cells": 128, "mean_from_the_stack_with_no_layer": -0.088}, "r2SCAN": {"vacuum_step_hafnia_less_silica_eV": -1.346, "slab_gap_eV": 3.988, "highest_filled_state_shares": {"O": 0.95, "Si": 0.03, "Hf": 0.0, "Mg": 0.01}, "lowest_empty_state_shares": {"O": 0.39, "Si": 0.0, "Hf": 0.61, "Mg": 0.0}, "threshold_shift_V": -0.447, "largest_force_left_eV_per_angstrom": 0.083, "dopants": {"Mg": {"effective_coordination_number": 4.13, "oxygen_bond_angstrom": 2.003, "share_of_its_oxygens_on_Si": 0.5, "share_of_its_oxygens_on_Hf": 0.68}}, "Si_O_Si_bridges": 39, "oxygens_on_one_Si": 18, "O_O_bonds": 0}, "structure_from_the_learned_potentials": {"cell_angstrom": [10.5, 10.5, 29.0], "elements": "O O O O O O Si Si Si O O O Si O Si Si Si Si O O O O O Si O O O Si O O Si O O O Si O O O Si O O Si O O O O O Si Si O Si O O O O O Si O O Si O Si O Si Si Si O O Si O O O O Hf Hf O Hf Hf O O Hf O O O Hf O O O O O O O Hf O Hf O O O O O Hf Hf O O O Hf Hf Hf O Hf O Hf O O O Hf O Hf O O O O O Hf O O O O O Hf O O Hf O Hf O O O Hf O O Hf Hf O O Mg Mg Mg O O Mg O Mg O Mg O Mg Mg O Mg O O O Mg Mg O Mg O", "tags": "110011000000110100011000011101011011011011000001000010111000010101010111122221121222212121222121212221222112111121121212212111122212111111112212111111111111111111111111", "positions_angstrom": [[8.745, 4.354, 12.016], [3.288, 5.702, 11.07], [2.245, 6.961, 6.027], [9.739, 0.756, 5.241], [10.457, 1.175, 10.506], [7.518, 7.937, 11.872], [4.377, 3.445, 6.809], [8.325, 4.834, 6.589], [2.793, 5.748, 6.956], [3.972, 4.904, 6.176], [1.731, 2.239, 8.879], [9.006, 8.667, 5.568], [3.297, 8.544, 13.982], [3.833, 9.401, 12.662], [6.05, 4.673, 8.817], [7.654, 9.53, 11.727], [5.438, 9.182, 6.645], [8.047, 7.608, 6.366], [8.058, 1.578, 7.012], [1.322, 3.33, 11.148], [3.619, 8.118, 10.312], [2.16, 9.079, 7.778], [0.265, 2.458, 6.817], [9.608, 6.411, 8.6], [4.755, 3.789, 8.369], [7.179, 4.091, 9.877], [8.334, 5.467, 16.148], [0.215, 10.213, 11.04], [3.973, 8.956, 5.97], [6.401, 6.034, 13.702], [6.451, 1.424, 6.889], [6.838, 10.017, 13.045], [1.341, 4.392, 13.412], [10.213, 9.863, 7.448], [8.707, 4.346, 10.4], [9.734, 3.36, 9.632], [1.187, 9.284, 5.37], [5.457, 6.02, 9.542], [1.605, 2.975, 12.685], [9.506, 5.06, 7.702], [9.203, 5.913, 10.094], [8.776, 6.842, 15.369], [5.422, 9.258, 8.288], [1.712, 4.614, 7.428], [3.032, 2.526, 6.695], [6.487, 8.022, 6.239], [5.645, 2.652, 6.177], [3.879, 6.52, 9.85], [9.346, 2.083, 6.151], [3.34, 6.514, 8.268], [2.411, 8.58, 6.242], [6.914, 4.845, 7.436], [5.53, 6.091, 16.313], [8.411, 7.38, 7.974], [0.089, 9.161, 9.868], [9.316, 10.034, 11.975], [0.581, 2.543, 9.994], [0.404, 7.352, 8.371], [8.251, 6.157, 5.652], [1.647, 2.975, 7.45], [6.047, 0.08, 6.086], [3.375, 9.501, 11.095], [5.942, 1.275, 8.422], [5.571, 5.254, 14.855], [10.173, 9.781, 5.827], [5.684, 10.448, 9.376], [8.738, 3.546, 5.668], [4.347, 0.082, 10.334], [0.667, 8.96, 8.392], [6.992, 10.15, 10.353], [1.807, 10.027, 11.415], [3.067, 2.368, 12.929], [9.108, 1.38, 16.946], [2.277, 4.478, 22.227], [9.274, 4.471, 22.233], [0.525, 0.336, 21.935], [0.53, 7.061, 23.328], [7.79, 8.193, 19.61], [5.914, 9.219, 19.97], [7.528, 5.587, 21.948], [8.306, 10.106, 16.06], [7.528, 0.338, 21.942], [5.779, 5.917, 23.759], [0.509, 3.058, 21.744], [4.026, 1.808, 23.328], [7.298, 6.495, 18.594], [2.275, 0.668, 23.745], [7.0, 1.264, 18.911], [5.774, 3.106, 23.712], [2.07, 7.202, 19.083], [2.285, 8.361, 23.691], [4.044, 8.31, 21.74], [0.521, 1.809, 23.327], [0.578, 9.886, 18.174], [4.035, 7.063, 23.328], [0.033, 4.115, 17.778], [9.281, 8.358, 23.705], [4.732, 8.222, 14.622], [2.281, 5.921, 23.751], [2.269, 3.108, 23.694], [5.78, 9.723, 22.224], [0.641, 8.461, 19.547], [9.277, 0.663, 23.753], [4.03, 0.338, 21.933], [5.785, 8.359, 23.703], [7.707, 2.879, 19.696], [5.718, 10.412, 18.264], [5.78, 4.472, 22.236], [4.397, 8.813, 17.845], [3.757, 2.964, 19.452], [2.298, 4.246, 20.146], [5.746, 5.152, 18.147], [5.772, 0.663, 23.751], [7.598, 3.891, 17.909], [4.253, 3.782, 17.696], [7.524, 1.809, 23.335], [4.183, 1.059, 18.782], [9.276, 9.722, 22.226], [2.061, 2.261, 15.85], [9.283, 5.916, 23.757], [4.034, 3.059, 21.747], [1.862, 2.108, 18.867], [4.032, 5.585, 21.943], [0.505, 3.336, 19.616], [2.371, 9.582, 14.881], [5.762, 3.851, 19.941], [9.861, 9.886, 14.859], [9.268, 3.106, 23.711], [7.522, 3.056, 21.75], [2.278, 9.727, 22.22], [9.274, 9.508, 20.182], [0.526, 5.584, 21.942], [3.809, 7.959, 19.573], [2.391, 9.56, 20.131], [9.13, 5.569, 18.068], [9.618, 7.139, 19.228], [9.184, 4.498, 20.026], [9.522, 1.955, 19.737], [2.586, 1.08, 14.413], [4.762, 6.295, 19.323], [0.524, 8.308, 21.742], [7.532, 7.063, 23.334], [7.958, 3.0, 15.962], [7.534, 8.307, 21.745], [10.025, 7.33, 16.292], [9.361, 0.354, 18.704], [7.926, 6.14, 12.4], [9.955, 4.632, 13.618], [9.589, 3.307, 14.998], [2.237, 7.362, 13.761], [0.317, 2.656, 16.456], [0.692, 1.718, 13.278], [5.555, 8.096, 16.34], [7.913, 9.4, 17.991], [6.417, 8.06, 13.611], [6.213, 3.786, 15.319], [2.865, 5.604, 12.993], [0.692, 8.414, 15.062], [9.262, 6.454, 13.868], [5.943, 0.562, 14.432], [7.747, 1.276, 14.812], [4.392, 1.432, 15.021], [4.051, 4.863, 14.478], [2.31, 0.277, 18.556], [3.916, 3.241, 15.758], [6.199, 10.143, 16.254], [9.462, 0.921, 13.688], [7.61, 8.041, 15.351]]}, "structure_after_r2SCAN": {"cell_angstrom": [10.5, 10.5, 29.0], "elements": "O O O O O O Si Si Si O O O Si O Si Si Si Si O O O O O Si O O O Si O O Si O O O Si O O O Si O O Si O O O O O Si Si O Si O O O O O Si O O Si O Si O Si Si Si O O Si O O O O Hf Hf O Hf Hf O O Hf O O O Hf O O O O O O O Hf O Hf O O O O O Hf Hf O O O Hf Hf Hf O Hf O Hf O O O Hf O Hf O O O O O Hf O O O O O Hf O O Hf O Hf O O O Hf O O Hf Hf O O Mg Mg Mg O O Mg O Mg O Mg O Mg Mg O Mg O O O Mg Mg O Mg O", "tags": "110011000000110100011000011101011011011011000001000010111000010101010111122221121222212121222121212221222112111121121212212111122212111111112212111111111111111111111111", "positions_angstrom": [[8.894, 4.411, 12.029], [3.449, 5.785, 11.128], [2.245, 6.961, 6.027], [9.739, 0.756, 5.241], [10.734, 1.246, 10.733], [7.744, 8.069, 11.798], [4.377, 3.445, 6.809], [8.325, 4.834, 6.589], [2.793, 5.748, 6.956], [3.972, 4.904, 6.176], [1.731, 2.239, 8.879], [9.006, 8.667, 5.568], [3.759, 8.713, 14.037], [4.179, 9.318, 12.57], [6.05, 4.673, 8.817], [7.854, 9.656, 11.654], [5.438, 9.182, 6.645], [8.047, 7.608, 6.366], [8.058, 1.578, 7.012], [1.422, 3.501, 11.136], [3.686, 8.147, 10.212], [2.16, 9.079, 7.778], [0.265, 2.458, 6.817], [9.608, 6.411, 8.6], [4.755, 3.789, 8.369], [7.206, 4.103, 9.884], [8.792, 5.698, 16.074], [0.428, 10.22, 11.081], [3.973, 8.956, 5.97], [6.808, 6.244, 13.686], [6.451, 1.424, 6.889], [7.116, 10.189, 12.984], [1.759, 4.557, 13.371], [10.213, 9.863, 7.448], [8.734, 4.334, 10.421], [9.765, 3.316, 9.684], [1.187, 9.284, 5.37], [5.504, 6.049, 9.486], [1.977, 3.151, 12.615], [9.506, 5.06, 7.702], [9.225, 5.915, 10.096], [9.238, 7.034, 15.252], [5.422, 9.258, 8.288], [1.712, 4.614, 7.428], [3.032, 2.526, 6.695], [6.487, 8.022, 6.239], [5.645, 2.652, 6.177], [3.944, 6.548, 9.831], [9.346, 2.083, 6.151], [3.34, 6.514, 8.268], [2.411, 8.58, 6.242], [6.914, 4.845, 7.436], [6.091, 6.342, 16.296], [8.411, 7.38, 7.974], [0.194, 9.252, 9.867], [9.521, 10.083, 11.974], [0.675, 2.613, 10.058], [0.404, 7.352, 8.371], [8.251, 6.157, 5.652], [1.647, 2.975, 7.45], [6.047, 0.08, 6.086], [3.543, 9.473, 11.09], [5.942, 1.275, 8.422], [6.06, 5.456, 14.878], [10.173, 9.781, 5.827], [5.76, 10.447, 9.364], [8.738, 3.546, 5.668], [4.452, 0.1, 10.334], [0.667, 8.96, 8.392], [7.129, 10.211, 10.279], [1.984, 9.942, 11.49], [3.449, 2.532, 12.73], [9.791, 1.613, 16.819], [3.135, 4.739, 22.16], [10.132, 4.733, 22.166], [1.383, 0.598, 21.869], [1.389, 7.323, 23.262], [8.624, 8.437, 19.546], [6.753, 9.469, 19.935], [8.386, 5.848, 21.882], [8.927, 10.364, 16.01], [8.386, 0.599, 21.876], [6.638, 6.179, 23.693], [1.368, 3.32, 21.678], [4.885, 2.07, 23.261], [8.108, 6.75, 18.534], [3.133, 0.93, 23.679], [7.808, 1.539, 18.871], [6.632, 3.367, 23.646], [2.88, 7.436, 19.07], [3.144, 8.623, 23.625], [4.902, 8.572, 21.673], [1.38, 2.071, 23.261], [1.404, 10.115, 18.068], [4.893, 7.325, 23.261], [0.827, 4.428, 17.673], [10.139, 8.62, 23.639], [5.208, 8.511, 14.682], [3.139, 6.183, 23.685], [3.127, 3.369, 23.628], [6.639, 9.984, 22.157], [1.461, 8.722, 19.485], [10.135, 0.925, 23.686], [4.888, 0.599, 21.867], [6.643, 8.621, 23.636], [8.568, 3.152, 19.632], [6.51, 10.674, 18.274], [6.638, 4.734, 22.169], [5.134, 9.112, 17.849], [4.58, 3.22, 19.44], [3.14, 4.533, 20.086], [6.554, 5.398, 18.088], [6.63, 0.924, 23.684], [8.4, 4.122, 17.843], [5.052, 4.013, 17.685], [8.382, 2.071, 23.268], [4.998, 1.326, 18.756], [10.134, 9.984, 22.159], [2.671, 2.496, 15.826], [10.142, 6.177, 23.69], [4.893, 3.32, 21.68], [2.703, 2.369, 18.871], [4.89, 5.847, 21.876], [1.342, 3.654, 19.516], [2.866, 9.854, 14.824], [6.616, 4.145, 19.898], [10.395, 9.986, 14.76], [10.126, 3.368, 23.644], [8.381, 3.318, 21.683], [3.137, 9.989, 22.153], [10.11, 9.772, 20.102], [1.385, 5.845, 21.876], [4.61, 8.198, 19.55], [3.208, 9.832, 20.066], [9.912, 5.882, 17.863], [10.443, 7.421, 19.073], [10.025, 4.768, 19.965], [10.383, 2.235, 19.59], [3.114, 1.339, 14.349], [5.599, 6.569, 19.254], [1.383, 8.57, 21.676], [8.391, 7.325, 23.268], [8.534, 3.23, 15.906], [8.392, 8.569, 21.678], [10.538, 7.408, 16.206], [10.189, 0.611, 18.59], [8.256, 6.306, 12.32], [10.354, 4.829, 13.449], [10.112, 3.669, 14.972], [2.715, 7.491, 13.99], [0.916, 2.994, 16.299], [1.131, 1.919, 13.351], [6.157, 8.348, 16.332], [8.675, 9.65, 17.926], [6.819, 8.246, 13.609], [6.747, 3.999, 15.33], [3.29, 5.746, 13.106], [1.255, 8.586, 15.108], [9.66, 6.644, 13.734], [6.52, 0.82, 14.419], [8.352, 1.494, 14.704], [4.934, 1.676, 14.878], [4.541, 5.032, 14.54], [3.128, 0.543, 18.472], [4.524, 3.422, 15.81], [6.85, 10.457, 16.244], [9.941, 0.998, 13.558], [8.127, 8.272, 15.294]]}, "run_times": ["melt and quench of 2 cells with the learned potential PET-MAD, 64 runs (168 atoms): 2,048 to 5,435 s each on 4 vCPUs (AMD EPYC, Intel Xeon).", "r²SCAN relaxation, 128 runs (168 atoms): 111 to 1,016 s each on 16 vCPUs (AMD EPYC, Intel Xeon).", "HSE06 single point, 4 runs (168 atoms): 385 to 671 s each on 16 vCPUs (AMD EPYC, Intel Xeon)."]}